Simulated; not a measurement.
{"formula": "Rh3Zn2Ge2", "space_group": "R-3m", "property": "electric field gradients and quadrupole couplings", "method": {"name": "r²SCAN", "program": "dft", "known_error": "In our tests on 74 crystals, 83 quadrupole couplings of various elements lay typically 10% from the measured ones, and within 25% four times in five, though small ones can be far off."}, "notes": ["The gradients are for atoms at rest. Vzz is the tensor's principal value of largest size. A coupling is the size of eQVzz/h, for the isotope's tabulated quadrupole moment Q (Stone, IAEA, INDC(NDS)-0833, 2021). A site's number counts its element's sites in the structure's order."], "caution": "Some of these results are doubtful; see the notes after them.", "structure": {"cell": {"a": 4.19, "c": 20.363}, "sites": [["Rh", "3a", 0, 0, 0], ["Rh", "6c", 0, 0, 0.2606], ["Zn", "6c", 0, 0, 0.1344], ["Ge", "6c", 0, 0, 0.3889]], "relaxed_in": "r²SCAN", "starting_structure": "a calculated one from the Alexandria database"}, "values": {"sites": {"Rh1": {"Vzz_1e21_V_per_m2": -1.17, "asymmetry": 0.0}, "Rh2": {"Vzz_1e21_V_per_m2": -0.88, "asymmetry": 0.0}, "Zn": {"Vzz_1e21_V_per_m2": -3.83, "asymmetry": 0.0, "Vzz_axis": "along c (towards a neighbouring Rh)", "isotope": "67Zn", "quadrupole_coupling_size_MHz": 11.3, "highest_NQR_line_MHz": 3.39}, "Ge": {"Vzz_1e21_V_per_m2": 11.2, "asymmetry": 0.0, "isotope": "73Ge", "quadrupole_coupling_size_MHz": 53.1, "highest_NQR_line_MHz": 8.85}}}, "ground_state": {"method": "r²SCAN", "program": "dft", "energy_above_hull_meV_per_atom": 83, "magnetic_order": "none"}, "notes_on_the_results": {"notes": ["At Rh1, Rh2 and Ge, a coarser mesh of k-points may change the gradient by up to a quarter, or by 0.04 × 10²¹ V/m² where it is small."]}, "run_times": {"this_property": ["r²SCAN single point with electric field gradients (7 atoms, 4,000 k-points): 13 s on 16 vCPUs (AMD EPYC).", "r²SCAN single point with electric field gradients (7 atoms, 2,048 k-points): 24 s on 4 vCPUs (AMD EPYC).", "Together these used 5.1 vCPU-minutes."]}}